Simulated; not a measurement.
{"formula": "CsTl2AcCl6", "space_group": "R3", "property": "spin–orbit splittings at the band edges", "method": {"name": "r²SCAN with spin–orbit coupling", "program": "dft", "known_error": "In our tests on 11 semiconductors with no atom heavier than tellurium, r²SCAN's split-off energies were typically 5% under the measured ones (in Carrier and Wei, arXiv:cond-mat/0403409), while its gaps are usually too narrow, and its spin splittings have had only one test against measurement (Sakano et al., arXiv:1205.3005)."}, "notes": ["The bands, and so the gap, were made self-consistent with spin–orbit coupling, with no atom moved.", "The ground state's gap with the coupling is from another run, whose band edges were sought in another way.", "Coordinates of k are in the reciprocal axes of the conventional cell.", "The remaining notes are on the crystal's structure and ground state.", "Without spin–orbit coupling, the gap in r²SCAN+rVV10 of a halide of Tl or Pb is typically about 10% too narrow.", "With spin–orbit coupling a gap in r²SCAN+rVV10 is usually too narrow, so it needn't be nearer the real one than the gap without."], "caution": "The crystal's structure or ground state is in some doubt; see the notes after the results.", "structure": {"cell": {"a": 8.202, "c": 18.817}, "sites": [["Cs", "3a", 0, 0, 0], ["Tl", "3a", 0, 0, 0.2324], ["Tl", "3a", 0, 0, 0.7521], ["Ac", "3a", 0, 0, 0.5276], ["Cl", "9b", 0.0458, 0.7151, 0.1266], ["Cl", "9b", 0.0917, 0.3893, 0.298]], "relaxed_in": "r²SCAN+rVV10", "starting_structure": "a calculated one from the Alexandria database"}, "values": {"r²SCAN_gap_without_the_coupling_eV": 4.62, "r²SCAN_gap_with_the_coupling_eV": 4.21, "valence_top_at": "near k = (0.01, 0, 0.01)", "conduction_bottom_at": "near k = (0.49, −0.33, 1.01)", "valence_spin_splitting_meV": 1, "valence_spin_splitting_coefficient_α_eV_Å": 0.06, "conduction_spin_splitting_meV": 180, "conduction_spin_splitting_coefficient_α_eV_Å": 0.78}, "ground_state": {"method": "r²SCAN+rVV10", "program": "dft", "energy_above_hull_meV_per_atom": 94, "magnetic_order": "none"}, "notes_on_the_results": {"notes": ["Without the coupling, neither edge is a threefold level that lies clear of the other bands, so no split-off energy is given.", "Spins at the valence edge: the band's two branches lie 1.0 meV apart. The edge lies 0.010 Å⁻¹ from Γ, where time reversal makes them meet, and under 1 meV higher than the band there. Near Γ they part by 2αk, with a linear coefficient α of 0.06 eV Å across [0 0 1] and under 0.05 along it. The spins mix Rashba's pattern with a radial one. Their component along any one axis makes up at most 44% of their squared length, with each direction of k weighted by its splitting squared. Rashba's pattern makes up 65% of the spins' squared length, with the same weights.", "Spins at the conduction edge: the band's two branches lie 177 meV apart. The edge lies 0.143 Å⁻¹ from the zone-boundary point k = (0, 0.5, 1), where time reversal makes them meet, and 60 meV lower than the band there. Near that point they part by 2αk, with a linear coefficient α of 0.78 eV Å roughly along [3 2 0], 0.33 along [1 −3 1], and 0.10 at right angles to both. The spins keep mostly to one axis, roughly along [3 0 1]. Their component along it makes up 92% of their squared length, with each direction of k weighted by its splitting squared. The points that are equivalent to it, or nearly, have other axes, and over them all the share is 43%. Rashba's pattern makes up 49% of the spins' squared length, with the same weights.", "The remaining notes are on the crystal's structure and ground state.", "The crystal's relaxation moved far from the starting structure."]}, "run_times": {"this_property": ["r²SCAN single point, 2 runs (10 atoms): 13 s (3×3×3 k-mesh) and 45 s (5×5×5 k-mesh) on 4 vCPUs (Intel Xeon).", "r²SCAN single point with band energies, 2 runs (10 atoms, 3×3×3 k-mesh): 63 s (bands at 47 k-points) and 66 s (bands at 26 k-points) on 4 vCPUs (Intel Xeon).", "r²SCAN+SOC single point with band energies (10 atoms, 3×3×3 k-mesh, with a search for the band edges over many further k-points): 2.2 min on 16 vCPUs (AMD EPYC).", "Together these used 48 vCPU-minutes."]}}